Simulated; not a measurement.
{"film": "amorphous Ga–Zn oxide (Ga:Zn = 2:1)", "defect": "a doubly ionised oxygen vacancy", "series": "Oxygen vacancies in whole cells of amorphous In–Ga–Zn oxides, from film to film", "method": "Plane-wave PAW DFT in our DFT code, at the one k-point (¼, ¼, ¼) and at the film's own fixed lattice. r²SCAN found the structures, with the middle of a smooth cutoff at 330 eV in the searches and then at 540 eV. HSE06, DD-PBE0 and HISS are single points at those structures, at 510 eV. DD-PBE0 has 1/ε∞ = 0.313 of exact exchange, by the film's calculated ε∞, and HISS is a double range-separated hybrid. An even number of electrons was relaxed without spin, and then tested for a lower magnetic state in r²SCAN, but not in the hybrids. \"HSE06, relaxed\" has each structure converged again in HSE06. The search alone was at the k-point (½, ½, ½). A site is named by the metals about its O in the perfect film. A vacancy's site is the O's place that is left over when all O are matched to those by the least movement. The vacancy was relaxed at every O, and again with each near O halfway into it. Further starts came from a learned potential, which relaxed nine hard shakes at every O, and annealed the 16 lowest sites for 16 ps at up to 900 K. The neutral vacancy was relaxed at every O and about the lowest ionised forms, with metals drawn together, but had no anneal of its own, which may raise the level. A neutral form counts only if it keeps its electrons, though one that gives them to the conduction band may lie lower. A minimum or a hop wasn't kept if its atoms that move over 0.5 Å (16 or more, for a neutral form) form a chain across the cell, and so join their own images. A glass can relax for good when it's disturbed. So at low or limiting minima the defect was undone and the film relaxed, and any gain of over 0.05 eV was added back there, and at each minimum that is nearer to that film than to the first. That test can miss a gain, so a low site may still owe some of its depth to one. It can also find a gain that a form hadn't taken, which puts that form too high. A vacancy's O was put back in its own place and in other holes, 24 of them for the lowest sites. A minimum's chain across the cell was counted from the first film. But once the search had ended, up to two refused minima of charge +2 were tested further, if they lay over 0.05 eV under the lowest and had no chain as counted from a film that had relaxed for good. Each was kept if it stayed that low after more tests for a gain, and also after allowing for its change against plain vacancies in a cell four times as large. A gain that those tests found was also added back at any kept minimum that is nearer to its film than to every earlier one. The table's energies are r²SCAN single points at 540 eV on the search's structures. An O's lowest minimum may also be one that the search for hops came upon, and the low sites were searched hardest. The cell's lowest were relaxed again at 540 eV. A linear fit of ours, of the hybrids' energies to interatomic distances, then picked any further minima of charge +2 that a hybrid might put under the lowest, and up to three of those were converged too. One was passed over if it lay in another relaxed film, or if its own or a neighbour's undoing showed a gain in r²SCAN, or by that fit one of over half its depth in a hybrid. No value is the fit's. A formation energy has the Fermi level at the same method's conduction edge, with the atoms at rest, counts O from ½O₂ and H from ½H₂, and has Kumagai and Oba's correction for a charge's images, as the mean over the cell's converged structures at that charge. The level is the Fermi level at which the lowest forms that were found at the two charges tie, wherever they lie in the cell. It's counted from that edge, so one in the gap is negative. Lengths, charges and harmonic wavenumbers are r²SCAN's. In, Ga and Zn count as bonded to O within 2.65, 2.35 and 2.5 Å, and to H within 2.45, 2.2 and 2.25. A bond to O is broken or made if it passes that by 0.15 Å on both sides.", "film's_making": "The film is modelled by 8 cubic, periodic and stoichiometric cells of 168 atoms, with no surface and no hydrogen of their own. A learned potential cooled each from a melt, at 10 K/ps from 1,900 to 700 K, at no pressure. r²SCAN relaxed the cells to zero pressure, though a cube keeps a shear stress of about 1 GPa, and aged them: it put a vacancy (neutral, and +2) or a proton at each O, or a hydride beside each metal atom, relaxed, undid that and relaxed again, and kept any form that was over 0.04 eV lower with no O–O or metal–metal bond. A wider search can still find lower ones. A sputtered or ALD film isn't made so, and its structure may differ.", "known_errors": "In six cells of different compositions, r²SCAN's search for the ionised vacancy went on with more starts at every O, about 65% more hops and a longer anneal at 1,000 K, which lowered the lowest site in two, by 0.05 and 0.15 eV (2 and 10% of the long-range barrier). None of those cells was of lowered density. A minimum that is nearer to several relaxed films than to the first takes the greatest of their gains, which may be too much. At the search's own sites every method takes r²SCAN's gain, which the lowest has in about a third of the cells. Some of a site's depth in a hybrid may be a gain of the film's that r²SCAN lacks. The remaining tests were of defects at single sites in such films. Forms in five compositions were relaxed again in cells eight times as large, in r²SCAN at the lower cutoff and with no new search. Some bare vacancies then gave their electrons to the band, and fell by 0.4 to 1.5 eV (30% of r²SCAN's gap or more), so the small cell can hold forms that a film wouldn't. They were all three neutral ones whose filled level lay within 0.3 eV of the conduction edge, three of 13 from there to 0.7, and seven of nine at +1 within 0.6, but none of 13 deeper forms. With electrons kept at the defect, 39 levels moved by 0.05 eV (root mean square; 4% of that gap), and 81 formation energies by 0.06, but 20 others, in which more than five atoms move over 0.5 Å, by 0.18 (15%). At the same structures, 16 r²SCAN levels differed in VASP by 0.04 eV, and 40 formation energies by 0.07 (root mean squares; 3 and 5% of the gap). From each method's conduction edge, 29 levels lay on average 0.57 eV higher in r²SCAN than in the RPA with G₀W₀'s edge, and 0.40 higher in HSE06 (19 and 14% of G₀W₀'s gap). DD-PBE0's and HISS's differed from the RPA's by 2 and 5% of it (root mean squares), though their gaps are 17% wider.", "lab_check": "We found no measured thermodynamic level or formation energy of this defect in an amorphous film, so those and their trends with composition are unchecked. In crystalline ZnO, each method makes the vacancy deep, with no stable +1 charge, as is observed. Its filled level's depth there was 32% (1.0 eV) less than its absorption peak's energy in HSE06, which misses our bar of 0.8 eV, and 9 to 11% less in DD-PBE0 and HISS. With no bar set, 53 neutral vacancies' filled levels in amorphous InGaZnO₄ were compared with the mean optical depths of states in two sorts of transistor, which were put down to vacancies only by comparison with DFT. On average HSE06's were 17 and 31% too shallow, DD-PBE0's 36 and 13% too deep, and HISS's within 15%. HSE06's gap of amorphous InGaZnO₄ is 21% under measured ones, and DD-PBE0's and HISS's are 8 to 9% over.", "cell": {"name": "cell 8", "atoms": "Ga48 Zn24 O96", "side_Å": 12.94, "film's_density_g/cm³": 5.08, "defects_per_cm³": "5e+20"}, "table_in_r²SCAN": {"columns": "the O that was taken out and its metals; after a plain relaxation, the O whose place is vacant, the furthest move of an atom in Å and the energy; and the energy of the lowest minimum that was found with the first O's place vacant. Energies are in eV, over the table's lowest.", "rows": ["72 Ga2Zn 95 2.5 1.23 2.19", "73 Ga3 73 1.3 2.37 1.81", "74 Ga2Zn 74 0.9 1.51 1.12", "75 GaZn3 75 0.8 1.60 0.89", "76 Ga2Zn 76 1.1 2.25 1.85", "77 Ga2Zn 77 1.4 2.06 2.06", "78 Ga2Zn 78 0.7 1.54 0.98", "79 Ga2Zn 79 1.2 2.34 2.28", "80 Ga2Zn 80 1.3 2.46 2.46", "81 GaZn2 81 0.7 1.40 1.19", "82 Ga2Zn 101 2.8 0.27 3.10", "83 Ga3 83 0.7 1.79 1.68", "84 Ga2Zn 84 0.8 2.93 2.39", "85 Ga3 103 1.8 1.45 1.61", "86 Ga2Zn 86 1.2 0.82 0.82", "87 Ga3 87 1.1 1.23 0.58", "88 Ga2Zn 78 2.8 1.50 3.32", "89 Ga2Zn 89 1.1 3.41 2.44", "90 Ga2Zn 90 1.7 1.27 1.27", "91 Ga2Zn 91 0.9 1.71 1.38", "92 Ga3 156 1.5 2.55 2.32", "93 GaZn2 93 1.4 0.70 0.45", "94 Ga3 94 0.9 2.08 2.00", "95 Ga2Zn 95 1.1 1.23 1.23", "96 Ga3 96 1.2 1.88 1.88", "97 Ga2Zn 97 1.4 2.34 2.27", "98 Ga3 83 1.7 1.84 1.87", "99 Ga2Zn 99 1.8 1.65 1.08", "100 Ga2Zn 100 0.8 3.65 3.36", "101 Ga3 101 1.2 0.27 0.00", "102 Ga2Zn2 102 1.4 1.95 1.91", "103 Ga3 103 0.6 1.44 1.30", "104 Ga3 104 0.7 4.06 3.72", "105 Ga2Zn 105 1.2 2.53 2.53", "106 Ga2Zn 106 0.7 2.52 2.10", "107 Ga2Zn 107 1.0 1.53 1.44", "108 Ga3 108 1.2 2.17 2.17", "109 Ga3 109 0.8 3.14 2.47", "110 Ga3 110 1.3 2.86 2.86", "111 Ga2Zn 111 1.4 1.93 1.85", "112 GaZn2 112 1.2 1.56 1.31", "113 Ga2Zn3 113 0.9 1.47 1.37", "114 Ga2Zn 114 1.5 3.07 3.07", "115 Ga2Zn 115 1.3 1.73 1.73", "116 Ga2Zn 147 2.8 1.45 none", "117 GaZn3 117 1.1 2.16 2.16", "118 Ga2Zn 118 1.8 1.34 1.26", "119 Ga3 119 1.6 0.82 0.55", "120 Ga2Zn 120 0.9 2.29 1.33", "121 Ga2Zn 121 0.8 2.17 1.69", "122 Ga2Zn 122 0.9 2.47 2.47", "123 Ga3 123 1.2 0.97 0.97", "124 Ga2Zn 124 1.0 1.46 1.46", "125 GaZn2 125 0.6 2.57 1.73", "126 GaZn2 126 1.3 2.15 2.15", "127 GaZn2 127 1.0 1.74 1.74", "128 Ga2Zn 128 1.2 1.22 0.83", "129 Ga2Zn 129 0.6 2.65 2.34", "130 Ga3 130 0.9 2.22 1.72", "131 Ga2Zn 93 2.8 0.70 none", "132 Ga2Zn 132 0.7 3.08 2.89", "133 Ga2Zn 101 1.7 1.25 2.33", "134 Ga2 134 0.8 1.50 1.50", "135 Ga2Zn2 135 1.0 1.88 1.88", "136 Ga2Zn2 136 1.0 0.89 0.60", "137 Ga2Zn 137 1.1 2.71 2.22", "138 Ga2Zn2 138 0.5 1.31 1.31", "139 Ga3 101 2.4 0.27 1.60", "140 Ga2Zn 140 0.6 3.25 3.25", "141 Ga2Zn 141 1.2 1.55 1.37", "142 Ga3 142 1.3 2.81 2.81", "143 Ga2Zn 143 1.1 1.51 1.44", "144 Ga2Zn 144 1.7 3.42 3.42", "145 Ga2Zn 145 1.1 2.03 2.03", "146 Ga2Zn 146 1.0 2.44 1.95", "147 Ga2Zn 147 1.1 1.45 0.89", "148 Ga2Zn 148 1.1 1.35 1.28", "149 GaZn2 149 1.8 1.15 0.58", "150 Ga2Zn 150 0.8 1.59 1.55", "151 Ga3 151 0.9 2.76 2.76", "152 GaZn2 152 0.9 2.36 2.36", "153 GaZn2 153 1.1 2.66 2.66", "154 Ga2Zn 154 0.8 3.01 3.01", "155 GaZn2 155 1.1 2.30 1.75", "156 Ga2Zn2 156 1.3 1.24 1.24", "157 Ga2Zn 157 0.4 2.17 1.38", "158 Ga2Zn 158 1.1 1.69 1.54", "159 Ga2Zn 159 0.6 3.53 2.79", "160 Ga2Zn 160 1.3 1.95 1.94", "161 Ga3 161 1.3 1.17 0.58", "162 Ga2Zn 162 0.7 3.64 3.64", "163 Ga2Zn 163 0.8 3.46 3.21", "164 Ga3 148 2.6 1.34 2.25", "165 Ga2Zn 165 1.0 2.05 2.03", "166 Ga3 166 1.4 2.10 1.91", "167 GaZn2 167 1.5 1.43 1.14"], "after_a_plain_relaxation": {"mean_eV": 1.96, "standard_deviation_eV": 0.8, "mean_by_metals_eV": {"Ga2Zn2": "1.46 at 5 sites", "GaZn2": "1.82 at 11 sites", "Ga3": "1.89 at 23 sites", "Ga2Zn": "2.08 at 53 sites"}}}, "cell's_gap_eV": {"r²SCAN": 2.05, "HSE06": 3.3, "DD-PBE0": 4.65, "HISS": 4.25, "HSE06, relaxed": 3.33}, "lowest_at_charge_+2": [{"site": "O 101 (Ga3)", "its_metals_in_the_perfect_film_(and_how_many_O_each_has)": "Ga at 1.82 Å (4 O), Ga at 1.89 Å (5 O), Ga at 2.00 Å (5 O)", "film's_change": {"furthest_move": "Zn by 1.42 Å", "move_over_0.5_Å": "5 Zn, 7 O and 3 Ga", "bonds_broken": "3 Ga–O and 5 Zn–O", "bonds_made": "3 Ga–O and 6 Zn–O"}, "atoms_within_3.5_Å_xyz": "O 0.19 -1.19 0.68; Ga -1.05 -0.01 1.48; Ga 1.55 -1.01 -0.56; O 0.80 -0.29 -2.02; O -1.66 1.61 0.77; Ga 0.27 1.43 -1.96; O 1.29 2.26 -0.65; O -0.02 0.72 2.83; O 3.06 0.00 -0.06; O -1.50 1.67 -2.28; Ga -2.69 1.71 -0.86; Zn 0.37 -2.56 2.10; Ga 2.82 1.81 0.29; O -2.59 -0.88 2.02", "formation_energy_eV": {"r²SCAN": 3.15, "HSE06": 3.58, "DD-PBE0": 4.81, "HISS": 4.66, "HSE06, relaxed": 3.61}, "notes": ["Here or in a minimum beside it the film itself has relaxed for good, for which 0.25 eV, from the search, was added to every method's energy."]}, {"site": "O 101 (Ga3)", "its_metals_in_the_perfect_film_(and_how_many_O_each_has)": "Ga at 1.82 Å (4 O), Ga at 1.89 Å (5 O), Ga at 2.00 Å (5 O)", "film's_change": {"furthest_move": "Zn by 1.36 Å", "move_over_0.5_Å": "4 Zn, 4 O and 3 Ga", "bonds_broken": "3 Ga–O and 4 Zn–O", "bonds_made": "3 Ga–O and 5 Zn–O"}, "atoms_within_3.5_Å_xyz": "O 0.22 -1.21 0.68; Ga -1.03 -0.03 1.46; Ga 1.58 -1.03 -0.56; O 0.85 -0.31 -2.03; O -1.64 1.59 0.75; Ga 0.29 1.41 -1.93; O 1.30 2.25 -0.63; O -0.03 0.72 2.82; O 3.09 -0.02 -0.08; O -1.49 1.61 -2.26; Ga -2.70 1.70 -0.86; Zn 0.40 -2.58 2.11; O -2.57 -0.89 2.00; Ga 2.88 1.80 0.23", "formation_energy_eV": {"r²SCAN": 3.17, "HSE06": 3.58, "DD-PBE0": 4.78, "HISS": 4.6, "HSE06, relaxed": 3.61}, "notes": ["Here or in a minimum beside it the film itself has relaxed for good, for which 0.25 eV, from the search, was added to every method's energy."]}], "lowest_at_charge_0,_from_212_starts": [{"site": "O 124 (Ga2Zn)", "trapped_electrons": {"of_the_highest_filled_level": "Ga with 3 O has 25% (and gains 0.70 e), Zn with 3 O has 23% (and gains 0.48 e)", "closest_of_those_metals": "Ga–Zn at 2.37 Å, against 3.30 in the perfect film"}, "film's_change": {"furthest_move": "Ga by 0.98 Å", "move_over_0.5_Å": "2 Ga and 1 Zn", "bonds_broken": "1 Zn–O", "bonds_made": "1 Ga–O and 2 Zn–O"}, "atoms_within_3.5_Å_xyz": "Ga -1.13 -0.68 0.32; Zn 1.23 -0.83 0.19; O -1.94 1.00 0.67; Ga -0.87 2.41 1.10; O 0.86 1.21 -2.47; O -1.60 -1.35 2.04; O -2.35 -1.60 -0.88; O 2.24 -1.20 -1.60; O 2.81 -0.13 1.08; O -0.34 3.07 -0.54; O 0.32 2.06 2.51; Ga 1.52 2.67 -1.30", "formation_energy_eV": {"r²SCAN": 2.71, "HSE06": 2.57, "DD-PBE0": 2.69, "HISS": 2.95, "HSE06, relaxed": 2.57}}, {"site": "O 123 (Ga3)", "trapped_electrons": {"of_the_highest_filled_level": "Ga with 3 O has 19% (and gains 0.65 e), Ga with 3 O has 17% (and gains 0.59 e)", "closest_of_those_metals": "Ga–Ga at 2.48 Å, against 3.26 in the perfect film"}, "film's_change": {"furthest_move": "Ga by 0.57 Å", "move_over_0.5_Å": "1 Ga", "bonds_made": "1 Zn–O"}, "atoms_within_3.5_Å_xyz": "Ga 0.46 1.02 0.75; Ga 0.87 -1.39 0.32; O -0.56 2.07 -0.61; O -2.25 -0.47 -1.08; Ga -1.35 1.00 -1.92; O 0.00 -2.41 -1.00; O -0.20 1.01 2.53; O 1.85 2.19 0.33; O 0.14 0.50 -2.89; O 2.76 -1.40 0.03; Ga -1.74 -2.21 -1.56; O 1.16 -2.53 1.89; Ga -3.42 0.22 0.26", "formation_energy_eV": {"r²SCAN": 3.05, "HSE06": 2.9, "DD-PBE0": 3.01, "HISS": 3.27, "HSE06, relaxed": 2.9}}], "level_(+2/0)_from_the_conduction_edge_eV": {"r²SCAN": -0.22, "HSE06": -0.5, "DD-PBE0": -1.04, "HISS": -0.82, "HSE06, relaxed": -0.52}, "methods_agree_on_its_sign": true, "notes": ["The defect was undone at 39 minima of charge +2, and gains of up to 0.65 eV were added back at 91 of all 534."], "run_times": ["rough r²SCAN relaxations of a search, in our DFT code, 93 runs (167 to 168 atoms): 55 to 4,107 s each on 4 vCPUs (AMD EPYC, Intel Xeon).", "relaxations with a learned potential, and not DFT, 2 runs (167 atoms): 80 to 92 s each on one shared H100.", "anneals by molecular dynamics, and relaxations with a learned potential, and not DFT, 2 runs (167 atoms): 333 to 373 s each on one shared H100.", "r²SCAN single points at the search's sites, with the search for lower states, in our DFT code, 7 runs (167 atoms): 48 to 82 s each on one H100.", "rough r²SCAN relaxations of a search, in our DFT code, 27 runs (167 atoms): 21 to 50 s each on one H100.", "r²SCAN relaxation and single point, in our DFT code, 9 runs (167 atoms): 12 to 19 s each on one H100.", "single points in HSE06, DD-PBE0, HISS, with the search for lower states, in our DFT code, 17 runs (167 to 168 atoms): 36 to 67 s each on one H100.", "HSE06 relaxation and single point, in our DFT code, 10 runs (167 to 168 atoms): 19 to 33 s each on one H100.", "r²SCAN relaxation and single point, in our DFT code (168 atoms): 240 s on 8 vCPUs (Intel Xeon).", "single points in r²SCAN, HSE06, DD-PBE0, HISS, with the search for lower states, in our DFT code (168 atoms): 124 s on one H100.", "single points in HSE06, with the search for lower states, in our DFT code (168 atoms): 38 s on one H100.", "the whole cell's rough r²SCAN force constants, by finite differences, in our DFT code, 14 runs (167 atoms): 104 to 135 s each on one H100.", "r²SCAN saddle search and single point, in our DFT code, 7 runs (167 atoms): 13 to 24 s each on one H100.", "HSE06 saddle search and single point, in our DFT code, 6 runs (167 atoms): 23 to 29 s each on one H100.", "the molecule O₂ in each method, in our DFT code (2 atoms): 43 s on one H200."]}